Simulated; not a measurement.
{"formula": "HfNiPdSn", "space_group": "F-43m", "property": "Bader charges", "method": {"name": "r²SCAN, with Bader's analysis of the density", "program": "our DFT code", "known_error": "In our tests on over 100 crystals, our DFT code's and VASP's mean charges of an element differed by 0.01 e in the median, and by about 0.3 e at most, in perchlorates, where our DFT code's match a calculation with all the electrons."}, "notes": ["A Bader charge is not an oxidation state: in a salt it's usually smaller, and in an alloy it also counts how the atoms share the space.", "Our own script averages the atoms' charges, and gives any maximum of the density on a bond between two like atoms of a non-metal or metalloid to those atoms.", "Electrons between the atoms, as in an electride, count as an atom's unless the density has a maximum there.", "The values leave out spin–orbit coupling."], "structure": {"cell": {"a": 6.41}, "sites": [["Hf", "4a", 0, 0, 0], ["Ni", "4c", 0.25, 0.25, 0.25], ["Pd", "4d", 0.75, 0.75, 0.75], ["Sn", "4b", 0.5, 0.5, 0.5]], "relaxed_in": "r²SCAN", "starting_structure": "a calculated one from the Alexandria database"}, "values": {"mean_charges_e": {"Hf": 1.64, "Ni": -0.66, "Pd": -1.02, "Sn": 0.04}, "mean_basin_volumes_Å3": {"Hf": 13.5, "Ni": 15.0, "Pd": 18.6, "Sn": 18.8}}, "ground_state": {"method": "r²SCAN", "program": "our DFT code", "energy_above_hull_meV_per_atom": 124, "magnetic_order": "none"}, "run_times": {"this_property": ["Our DFT code, r²SCAN single point with Bader charges (4 atoms, 15×15×15 k-mesh): 18 s on 4 vCPUs (AMD EPYC)."]}}